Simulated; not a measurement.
{"formula": "P", "space_group": "P-1", "property": "Bader charges", "method": {"name": "r²SCAN+rVV10, with Bader's analysis of the density", "program": "our DFT code", "known_error": "In our tests on over 100 crystals, our DFT code's and VASP's mean charges of an element differed by 0.01 e in the median, and by about 0.3 e at most, in perchlorates, where our DFT code's match a calculation with all the electrons."}, "notes": ["Sites are numbered by element in the order of the structure's list, and are given only where an element's atoms differ by 0.05 e or more.", "A Bader charge is not an oxidation state: in a salt it's usually smaller, and in an alloy it also counts how the atoms share the space.", "Our own script averages the atoms' charges, and gives any maximum of the density on a bond between two like atoms of a non-metal or metalloid to those atoms.", "The remaining notes are on the crystal's structure and ground state.", "The gap in r²SCAN+rVV10 is typically 20 to 30% too narrow, by our tests."], "values": {"mean_charges_e": {"P": 0.0}, "charges_of_unlike_sites_e": {"P1": 0.01, "P2": 0.01, "P3": -0.04, "P4": 0.01, "P5": 0.03, "P6": 0.0, "P7": -0.01, "P8": 0.0, "P9": 0.01, "P10": 0.03, "P11": -0.02, "P12": -0.04, "P13": -0.02, "P14": 0.0, "P15": 0.03, "P16": -0.01, "P17": -0.01, "P18": 0.01, "P19": 0.0, "P20": -0.02, "P21": 0.03}, "mean_basin_volumes_Å3": {"P": 22.1}}, "structure": {"cell": {"a": 7.134, "b": 11.683, "c": 12.378, "alpha": 105.02, "beta": 107.14, "gamma": 96.34}, "sites": [["P", "2i", 0.0043, 0.4297, 0.3366], ["P", "2i", 0.0362, 0.9495, 0.4209], ["P", "2i", 0.0379, 0.1029, 0.3457], ["P", "2i", 0.0368, 0.4731, 0.7955], ["P", "2i", 0.0466, 0.9887, 0.8462], ["P", "2i", 0.0823, 0.4172, 0.0657], ["P", "2i", 0.1193, 0.8342, 0.9081], ["P", "2i", 0.1811, 0.27, 0.1345], ["P", "2i", 0.2306, 0.6586, 0.3328], ["P", "2i", 0.2343, 0.8273, 0.6478], ["P", "2i", 0.2421, 0.7242, 0.7733], ["P", "2i", 0.2506, 0.1858, 0.6565], ["P", "2i", 0.2574, 0.7756, 0.2233], ["P", "2i", 0.2899, 0.3689, 0.3291], ["P", "2i", 0.298, 0.2406, 0.848], ["P", "2i", 0.3635, 0.0808, 0.9055], ["P", "2i", 0.3842, 0.6705, 0.089], ["P", "2i", 0.4038, 0.4989, 0.1291], ["P", "2i", 0.4628, 0.5449, 0.3249], ["P", "2i", 0.4889, 0.9736, 0.7724], ["P", "2i", 0.4891, 0.0824, 0.65]], "relaxed_in": "r²SCAN+rVV10", "starting_structure": "a calculated one from the Materials Project"}, "ground_state": {"method": "r²SCAN+rVV10", "program": "our DFT code", "energy_above_hull_meV_per_atom": 0, "magnetic_order": "none"}, "run_times": {"this_property": ["Our DFT code, r²SCAN+rVV10 single point with Bader charges (42 atoms, 48 k-points): 26 s on 16 vCPUs (AMD EPYC)."]}}